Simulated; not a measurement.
{"formula": "Ca2Ni2P", "space_group": "C2/c", "property": "Bader charges", "method": {"name": "r²SCAN, with Bader's analysis of the density", "program": "our DFT code", "known_error": "In our tests on over 100 crystals, our DFT code's and VASP's mean charges of an element differed by 0.01 e in the median, and by about 0.3 e at most, in perchlorates, where our DFT code's match a calculation with all the electrons."}, "notes": ["A Bader charge is not an oxidation state: in a salt it's usually smaller, and in an alloy it also counts how the atoms share the space.", "Our own script averages the atoms' charges, and gives any maximum of the density on a bond between two like atoms of a non-metal or metalloid to those atoms.", "Electrons between the atoms, as in an electride, count as an atom's unless the density has a maximum there."], "structure": {"cell": {"a": 8.903, "b": 5.44, "c": 7.494, "beta": 100.33}, "sites": [["Ca", "8f", 0.1568, 0.1118, 0.1589], ["Ni", "8f", 0.1152, 0.3772, 0.5033], ["P", "4e", 0, 0.5907, 0.25]], "relaxed_in": "r²SCAN", "starting_structure": "a calculated one from the Alexandria database"}, "values": {"mean_charges_e": {"Ca": 1.3, "Ni": -0.72, "P": -1.15}, "mean_basin_volumes_Å3": {"Ca": 13.9, "Ni": 19.1, "P": 23.3}}, "ground_state": {"method": "r²SCAN", "program": "our DFT code", "energy_above_hull_meV_per_atom": 127, "magnetic_order": "none"}, "run_times": {"this_property": ["Our DFT code, r²SCAN single point with Bader charges (10 atoms, 540 k-points): 14 s on 16 vCPUs (AMD EPYC)."]}}